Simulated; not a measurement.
{"formula": "LaAu2GaAl", "space_group": "P4/nmm", "property": "relaxed structure and formation energy", "method": {"name": "r²SCAN", "program": "our DFT code", "known_error": "On alloys and other crystals with few anions or none in our tests, it missed measured formation enthalpies by 0.05 eV per atom and volumes by 1.5% on average. Its competing phases and elements may have used any of our builds. Put on one zero, their energies agreed within 0.13 meV per atom in nine of ten, but about one magnetic run in fifty ended in another state."}, "notes": ["A learned potential took the relaxation's first steps, and DFT finished it. No distortion of lower symmetry was looked for, except any that an order of spins or orbitals brings, so the crystal may be unstable against one.", "The values with spin–orbit coupling rest on a further run, with no atom moved. All the others leave it out. In our tests on six compounds, our DFT code and VASP differed by 0.01 eV per atom on average in the coupling's effect on the formation energy.", "The hull is built from a list of measured and predicted phases of these elements, in the same method. Most of those were relaxed by a learned potential and then loosely by DFT, which in a few left the potential's cell as it was.", "In our tests the cohesive energies of 22 transition metals missed by 0.4 eV per atom on average, and a compound carries its elements' errors in proportion.", "The states at the Fermi level are averaged over about 0.1 eV.", "A label such as Au1 counts that element's sites, in the structure's order.", "The formation energy is relative to double hcp La, fcc Au, α-Ga and fcc Al."], "structure": {"origin_choice": 2, "cell": {"a": 4.479, "c": 10.379}, "sites": [["La", "2c", 0.25, 0.25, 0.2552], ["Au", "2a", 0.75, 0.25, 0], ["Au", "2c", 0.25, 0.25, 0.6321], ["Ga", "2b", 0.75, 0.25, 0.5], ["Al", "2c", 0.25, 0.25, 0.8744]], "relaxed_in": "r²SCAN", "before_relaxation": {"source": "a calculated one from the Open Quantum Materials Database", "space_group": "P4/nmm", "origin_choice": 2, "cell": {"a": 4.51, "c": 10.437}, "sites": [["La", "2c", 0.25, 0.25, 0.254], ["Au", "2a", 0.75, 0.25, 0], ["Au", "2c", 0.25, 0.25, 0.6341], ["Ga", "2b", 0.75, 0.25, 0.5], ["Al", "2c", 0.25, 0.25, 0.8747]]}}, "values": {"formation_energy_eV_per_atom": -0.795, "energy_above_hull_meV_per_atom": 10, "cohesive_energy_eV_per_atom": 4.24, "band_gap_eV": 0.0, "states_at_fermi_level_per_eV_per_atom": 0.53, "unenhanced_sommerfeld_coefficient_mJ_per_K2_per_mol_of_atoms": 1.24, "density_g_per_cm3": 10.04, "volume_Å3_per_atom": 20.82, "magnetic_order": "none", "formation_energy_with_spin_orbit_eV_per_atom": -0.825, "band_gap_with_spin_orbit_eV": 0.0, "states_at_fermi_level_with_spin_orbit_per_eV_per_atom": 0.51, "dimensions_of_bonding": 3, "is_polar": false, "nearest_neighbours_Å": {"Au–Al": 2.51, "Au–Ga": 2.63, "La–Au": 3.38}, "neighbours": {"La": "8 Au (4 at 3.38 and 4 at 3.47 Å), 4 Ga at 3.39 Å and 4 Al at 3.44 Å", "Au1": "4 Al at 2.59 Å, 4 Au at 3.17 Å and 4 La at 3.47 Å [distorted cuboctahedron]", "Au2": "1 Al at 2.51 Å, 4 Ga at 2.63 Å and 4 La at 3.38 Å", "Ga": "4 Au at 2.63 Å, 4 Ga at 3.17 Å and 4 La at 3.39 Å", "Al": "5 Au (1 at 2.51 and 4 at 2.59 Å) and 4 La at 3.44 Å"}, "lowest_mixture_of_other_formulas": [{"formula": "La2Au4Ga3Al", "space_group": "P-4m2", "share_of_atoms": 0.667, "formation_energy_eV_per_atom": -0.78, "structure_is_from": "Alexandria"}, {"formula": "LaAu2Al2", "space_group": "P4/nmm", "share_of_atoms": 0.333, "formation_energy_eV_per_atom": -0.83, "structure_is_by_analogy": true}], "energy_above_that_mixture_meV_per_atom": 2}, "notes_on_the_results": {"notes": ["The crystal lies 10 meV per atom above another structure of this formula, one from OQMD in space group P4/nmm too but with its atoms arranged differently. That structure has a formation energy of −0.805 eV per atom and 20.8 Å³ per atom, and is listed with 10 atoms in its primitive cell. On its own mesh of k-points, that structure's gap is zero in r²SCAN.", "No lower state came from starting with parallel or opposed spins."]}, "run_times": {"relaxation_and_ground_state": ["The learned potential PET-MAD, first guess at the structure, which DFT may not use (10 atoms): 15 s on 4 vCPUs (AMD EPYC).", "Our DFT code, r²SCAN single point, 8 runs (10 atoms): from 8 s (196 k-points, light settings) to 21 s (192 k-points, spin-polarised, light settings) on 4 vCPUs (AMD EPYC), summing to 2.0 min.", "Our DFT code, r²SCAN single point, 4 runs (20 atoms, spin-polarised, light settings): from 11 s (98 k-points) to 24 s (96 k-points) on 16 vCPUs, summing to 73 s.", "Our DFT code, r²SCAN relaxation, 2 runs (10 atoms): 10 s (196 k-points, 5 steps) and 12 s (432 k-points, 4 steps) on 16 vCPUs (AMD EPYC).", "Our DFT code, r²SCAN single point with band energies (10 atoms, 216 k-points, bands at 121 k-points): 10 s on 16 vCPUs (AMD EPYC).", "Our DFT code, r²SCAN single point with density of states (10 atoms, 147 k-points, 1,176-point k-mesh for the density of states): 6 s on 16 vCPUs (AMD EPYC).", "Our DFT code, r²SCAN+SOC single point with density of states (10 atoms, 147 k-points, 1,176-point k-mesh for the density of states): 31 s on 16 vCPUs (Intel Xeon).", "Together these used 47 vCPU-minutes."]}}